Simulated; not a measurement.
{"title": "Diffusion of Zr through V₂N, by V vacancies", "series": ["Guests in V₂N, on the V site", "Zr in conducting nitrides, on a metal's site"], "method": "Plane-wave PAW DFT in our DFT code, in a neutral periodic cell of the ideal crystal, of fixed size, at 0 K, with no zero-point energy or spin–orbit coupling. The learned potential PET-MAD-S 1.6 proposed starting structures, and gives none of the values. r²SCAN relaxed them with quicker settings: a 2×2×2 k-mesh, a smearing of 0.2 eV, coarser grids, larger cores for a host's late metals, and plane waves that fade out around 390 eV. r²SCAN's energies are single points at those structures, on a 6×6×6 mesh (interpolated from a coarser one) with that cutoff at 510 eV and a search for lower electronic and magnetic states, and are extrapolated from a smearing of 0.1 eV to none. PBEsol, RPBE and optB86b-vdW gave single points on the coarse mesh, with spin only where r²SCAN has moments and with those structures stretched to each one's own lattice, and take r²SCAN's correction for the mesh.", "search": "The potential found 30 forms and tried 112 paths between them. r²SCAN then made 19 relaxations, screened the saddles that could matter by single points, and made 17 climbing-image elastic bands, from bent starts. No saddle's vibrations were calculated. The search allows one vacancy, within 5.0 Å of the guest, and at most one host atom on a wrong site, so it leaves out clusters of vacancies. This is diffusion through the perfect lattice, while in a real film grain boundaries are often much faster.", "definitions": "The migration barrier is the highest saddle of the lowest path found on which the guest can travel without end, over the defect's lowest form. The pair has to travel as a whole, so the vacancy must also get round the guest, or leave it and come back. A binding energy is positive where the two attract. The activation energies are the highest saddle over the lone guest on its site, with and without the cost of making the vacancy, and hold at low temperature while few guests are paired. But where a vacancy costs less than the binding energy, most guests on these sites are paired in equilibrium, so the one with equilibrium vacancies counts from the pair, and equals the migration barrier. Clusters aren't allowed for. A guest that prefers another sort of site has to pay that difference too. A removed host atom goes to a reservoir at either of two limits. Each is where the host meets that pure element (body-centred cubic V; N₂ gas) or, if that comes first, where the other element's vacancies cost nothing. Each method has its own limits, which are named as in r²SCAN. These are outer bounds, which ignore antisites, the host's other compounds and any that the guest would form. A relaxation volume is by how much the defect would swell the crystal at a fixed shape (which the bulk modulus also assumes), and directions are on the conventional cell's three axes.", "known_errors": "Against measurements, the main method's activation energies with equilibrium vacancies, taken at a pure element's chemical potential or midway between the two and not at these records' narrower limits, were 51% off on average (2.25 eV, and at worst 101% too high, for Mo in MoSi₂) for 10 cases in TiC, ZrC, NbC, NiAl, MoSi₂, TiSi₂, CoSi₂ and TiN, and 9 were too high. That misses our mark for the values. The other functionals erred alike. The cell's size and the search's limits explain a part. The rest, which wasn't tested, is probably that real samples are off stoichiometry, and diffuse by clusters of defects or along boundaries. So diffusion in a real film may be many decades faster. The barrier wasn't checked apart from the other terms. In tests, a final mesh 1.6 times as dense moved 9 barriers by 0.01 eV on average (0.4% of their size, and 0.03 eV at most), and 21 vacancies' formation energies by 0.03 eV on average (1.4% of their size, and 0.13 eV at most). Cells of twice the size moved 14 barriers by 0.09 eV on average (3.0% of their size, and 0.39 eV at most), and 12 vacancies' formation energies by 0.07 eV on average (2.3% of their size, and 0.29 eV at most). VASP in our DFT code's place moved 7 barriers by 0.01 eV on average (0.3% of their size, and 0.02 eV at most), and 4 vacancies' formation energies by 0.01 eV on average (0.3% of their size, and 0.02 eV at most). The search can miss a lower path or form. Of 53 routes that a test searched again, twice as hard and with other potentials, 4 ended with a saddle or a resting form over 0.1 eV lower, and 2 with one that much higher, by up to 23% of the barrier. Binding energies are less sure in proportion. The denser mesh moved 7 of them by 0.03 eV on average (9% of their size, and 0.06 eV at most), and the larger cells moved 10 by 0.04 eV (10%, and 0.14 eV at most).", "host": {"name": "V₂N", "structure": "ε-Fe₂N type, a hexagonal metal with half its octahedral holes filled", "space_group": "P-31m (162)", "r²SCAN lattice constants, Å": [4.876, 4.876, 4.515], "r²SCAN bulk modulus, GPa": 287, "supercell": "108 sites, at least 10.75 Å from their images", "formation energy, eV per atom": {"r²SCAN": -1.1, "PBEsol": -1.12, "RPBE": -0.85, "optB86b-vdW": -1.1}, "r²SCAN mean Bader charges, e": {"V": 0.89, "N": -1.79}, "r²SCAN chemical potentials, in eV from the pure elements'": {"V-rich": {"V": 0.0, "N": -3.29}, "N-rich": {"V": -1.64, "N": 0.0}}}, "values": {"migration barrier, eV": {"r²SCAN": 2.62, "PBEsol": 2.7, "RPBE": 2.53, "optB86b-vdW": 2.58}, "vacancy's formation energy, eV": {"against pure V": {"r²SCAN": 2.77, "PBEsol": 3.0, "RPBE": 2.48, "optB86b-vdW": 2.88}, "V-rich": {"r²SCAN": 2.77, "PBEsol": 3.0, "RPBE": 2.48, "optB86b-vdW": 2.88}, "N-rich": {"r²SCAN": 1.13, "PBEsol": 1.31, "RPBE": 1.21, "optB86b-vdW": 1.23}}, "activation energy with equilibrium vacancies, eV": {"V-rich": {"r²SCAN": 5.08, "PBEsol": 5.39, "RPBE": 4.74, "optB86b-vdW": 5.16}, "N-rich": {"r²SCAN": 3.44, "PBEsol": 3.71, "RPBE": 3.47, "optB86b-vdW": 3.52}}, "binding energy of the lowest pair, eV": {"r²SCAN": 0.31, "PBEsol": 0.31, "RPBE": 0.27, "optB86b-vdW": 0.3}, "activation energy at a fixed concentration of vacancies, eV": {"r²SCAN": 2.31, "PBEsol": 2.39, "RPBE": 2.26, "optB86b-vdW": 2.28}, "r²SCAN binding energy of a pair 4.51 Å apart, partly with the quicker settings, eV": 0.02, "the path's highest hop that moves the guest": {"in which": "the guest moves 2.45 Å", "its top over the lowest pair, eV": {"r²SCAN": 1.85, "PBEsol": 1.84, "RPBE": 1.8, "optB86b-vdW": 1.76}}, "directions": "That barrier is for travel along [0 0 1] or any equivalent. A vacancy that goes further than 5.0 Å from the guest wasn't tried, and might open more directions at that barrier.", "migration barrier in all three dimensions (an upper bound), eV": {"r²SCAN": 2.66, "PBEsol": 2.75, "RPBE": 2.55, "optB86b-vdW": 2.63}, "agreement": "r²SCAN, PBEsol, RPBE and optB86b-vdW put the migration barrier from 2.53 to 2.70 eV, a spread of 6% of r²SCAN's value."}, "rates": {"about": "Each is log₁₀ of a rate in s⁻¹, as ν exp(−E/kT) with that functional's energy. ν is 5.6 THz, the frequency in a sine-shaped well of the limiting hop's r²SCAN height, length and mass. That leaves out the entropy and the number of equivalent hops, which can add two or more decades, and an error of 0.1 eV is 0.75 decades at 400 °C.", "one pair's passages over the highest saddle": {"100 °C": {"r²SCAN": -22.6, "PBEsol": -23.7, "RPBE": -21.4, "optB86b-vdW": -22.1}, "400 °C": {"r²SCAN": -6.9, "PBEsol": -7.5, "RPBE": -6.2, "optB86b-vdW": -6.6}, "800 °C": {"r²SCAN": 0.4, "PBEsol": 0.1, "RPBE": 0.9, "optB86b-vdW": 0.6}}}, "the lowest form, in r²SCAN": {"form": "The guest is on a site of V, 0.16 Å from its centre. Empty site: V (2.6 Å from the guest).", "guest's nearest atoms' distances, Å": {"N": [2.08, 2.14, 2.17]}, "guest's Bader charge, e": 1.4, "guest's Bader volume, Å³": 13.3, "guest's moment, μB": 0.0, "relaxation volume, Å³": 4.9, "atoms around the guest (x y z from it, Å)": "N -0.96 1.49 1.09; N 1.65 -0.05 -1.36; N -0.90 -1.48 -1.31; V 0.76 -1.50 2.17; V -1.75 0.00 2.13; V -0.06 2.84 -0.06; V 2.42 -1.47 -0.13; V 2.48 1.40 -0.29; V -0.10 -2.90 -0.12; V 0.75 -1.44 -2.43; V -2.54 -1.44 -0.16; V 0.79 1.38 -2.47; V -2.61 1.39 -0.10; V -1.72 -0.07 -2.44; N 1.55 -2.87 0.98; N 1.54 2.80 -1.29"}, "the highest saddle, in r²SCAN": {"on a hop in which": "an atom of V moves 2.75 Å", "that atom's nearest atoms' distances, Å": {"N": [1.95, 2.21, 2.27, 2.38, 2.44], "V": [2.37, 2.44]}, "guest's nearest atoms' distances, Å": {"N": [2.1, 2.12, 2.15]}, "guest's Bader charge, e": 1.43, "guest's Bader volume, Å³": 13.1, "guest's moment, μB": -0.01, "relaxation volume, Å³": 5.3, "atoms around the guest (x y z from it, Å)": "N -0.84 -1.46 -1.25; N -0.78 1.59 1.17; N 1.78 0.08 -1.20; V 0.93 -1.35 2.25; V 0.11 -2.81 -0.04; V -1.55 0.07 -2.35; V -1.48 0.21 2.41; V 0.91 -1.33 -2.35; V 0.95 1.53 2.24; V 2.58 -1.32 -0.01; V -2.43 1.58 0.03; V 0.96 1.50 -2.34; V 0.12 2.96 0.03; V 2.55 1.51 -0.04; N -3.13 0.20 -1.17; N 1.74 -2.74 1.10"}, "path": {"about": "Energies here are r²SCAN's with the quicker settings, over form A, which is the lowest with the final ones. These hops can be repeated without end, and each round advances the guest by 4.51 Å along [0 0 1] on average.", "forms": {"A": {"energy, eV": 0.0, "form": "The guest is on a site of V, 0.16 Å from its centre. Empty site: V (2.6 Å from the guest)."}, "B": {"energy, eV": 0.31, "form": "The guest is on a site of V, 0.03 Å from its centre. Empty site: V (4.8 Å from the guest)."}, "C": {"energy, eV": 0.11, "form": "The guest is on a site of V, 0.11 Å from its centre. Empty site: V (2.7 Å from the guest)."}, "D": {"energy, eV": 0.33, "form": "The guest is on a site of V, 0.03 Å from its centre. Empty site: V (4.9 Å from the guest)."}, "E": {"energy, eV": 0.15, "form": "The guest is on a site of V, 0.07 Å from its centre. Empty site: V (2.8 Å from the guest)."}}, "hops": [{"from": "A", "to": "B", "in which": "an atom of V moves 2.73 Å", "top, eV": 2.57}, {"from": "B", "to": "C", "in which": "an atom of V moves 2.64 Å", "top, eV": 2.16}, {"from": "C", "to": "D", "in which": "an atom of V moves 2.75 Å", "top, eV": 2.64}, {"from": "D", "to": "E", "in which": "an atom of V moves 2.71 Å", "top, eV": 2.63}, {"from": "E", "to": "E", "in which": "the guest moves 2.71 Å", "top, eV": 1.68}, {"from": "E", "to": "D", "in which": "an atom of V moves 2.71 Å", "top, eV": 2.63}, {"from": "D", "to": "C", "in which": "an atom of V moves 2.75 Å", "top, eV": 2.64}, {"from": "C", "to": "B", "in which": "an atom of V moves 2.64 Å", "top, eV": 2.16}, {"from": "B", "to": "A", "in which": "an atom of V moves 2.73 Å", "top, eV": 2.57}, {"from": "A", "to": "A", "in which": "the guest moves 2.45 Å", "top, eV": 1.85}]}, "run_times": ["r²SCAN relaxation of the perfect supercell, in our DFT code (108 atoms): 55 s on 16 vCPUs (AMD EPYC).", "r²SCAN single points at the full cutoff, on the fine mesh with a search for lower electronic states, and on the coarse mesh, in our DFT code, 2 runs (107 to 108 atoms): 657 to 684 s each on 16 vCPUs (AMD EPYC).", "single points in PBEsol, RPBE, optB86b-vdW, in our DFT code, 2 runs (107 to 108 atoms): 103 to 105 s each on 8 vCPUs (AMD EPYC).", "relaxations of a reference crystal or molecule in each functional, in our DFT code, 8 runs (1 to 9 atoms): 7 to 49 s each on 8 vCPUs (AMD EPYC).", "a search for forms and paths with the learned potential PET-MAD-S 1.6, which only proposes structures (107 atoms): 978 s on 8 vCPUs (AMD EPYC).", "a stretch of the search for the lowest path, which is many r²SCAN relaxations and elastic bands, in our DFT code (107 atoms): 394 s on one H100.", "r²SCAN single points at the full cutoff, on the fine mesh with a search for lower electronic states, and on the coarse mesh, in our DFT code, 9 runs (107 to 108 atoms): 34 to 55 s each on one H100.", "single points in PBEsol, RPBE, optB86b-vdW, in our DFT code, 2 runs (107 to 108 atoms): 10 to 105 s each on one H100.", "a search for single sites' forms with the learned potential PET-MAD-S 1.6, which only proposes structures, 2 runs (107 to 108 atoms): 83 to 533 s each on 4 vCPUs (AMD EPYC).", "r²SCAN relaxations of one site, in our DFT code, 2 runs (107 to 108 atoms): 79 to 436 s each on 8 vCPUs (AMD EPYC, AMD EPYC 9755)."]}